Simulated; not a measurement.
{"formula": "AgGa2Se4", "space_group": "P-42m", "property": "orbital make-up of the electronic states", "method": {"name": "r²SCAN+rVV10, with Löwdin's projections of the states", "program": "our DFT code", "known_error": "In our tests on 61 crystals, our DFT code and VASP agreed within 0.05 eV on a centre and 1 point on a share nine times in ten, but another choice of orbitals often changes a share by 10 to 60% of itself, and typically moves a centre by 0.1 eV, or by 0.3 for an early metal's d and 0.7 for a metal's p."}, "notes": ["Our DFT code projects the states on free atoms' orbitals, made orthogonal by Löwdin's method, and our own script averages over energy, so counts and shares are approximate.", "A shell's centre is the mean energy of the middle 80% of its filled states, over all its element's atoms, and its marks are the means around their 10% and 90% points. Its count includes its share of the bonds, so a formally empty shell has one too.", "Energies are from the Fermi level, and states are counted down to −12 eV, or −17 for Ga 4s, Ga 4p and Se 4p. A shell may have gaps between its marks, so its centre is a mean and needn't be a level. Weight in a distant band can pull a mark far out, and the centre too.", "Densities of states are of both spins, and are converged to about 5%, except beside narrow peaks and in dips. Those at the Fermi level are averaged over about 0.1 eV, so beside a steep edge they take in its tail.", "The rest of the states lies in shells that aren't named, such as most elements' outer s, or in no orbital, as between the atoms. Most metals' empty p shells aren't projected on, so their neighbours' counts and shares take in part of that weight.", "These states are calculated without spin–orbit coupling, which would split Se 4p."], "values": {"filled_shells": {"Ag 4d": {"electrons_per_atom": 9.7, "centre_eV": -3.67, "lower_mark_eV": -4.5, "upper_mark_eV": -1.7}, "Ga 4s": {"electrons_per_atom": 1.0, "centre_eV": -7.37, "lower_mark_eV": -13.6, "upper_mark_eV": -4.5}, "Ga 4p": {"electrons_per_atom": 1.7, "centre_eV": null, "lower_mark_eV": null, "upper_mark_eV": -1.8}, "Se 4p": {"electrons_per_atom": 4.5, "centre_eV": -2.71, "lower_mark_eV": -5.6, "upper_mark_eV": -0.7}}, "states_at_the_fermi_level_per_eV_per_atom": 0.48, "mean_states_per_eV_per_atom_in_ranges_from_the_fermi_level": {"−1.5 to 0 eV": 0.52, "−0.3 to 0 eV": 0.5, "0 to 0.3 eV": 0.47, "0 to 1.5 eV": 0.095}, "shares_at_the_fermi_level_percent": {"Se 4p": 85, "Ag 4d": 10, "Ga 4p": 2, "the rest": 3}, "states_at_the_fermi_level_per_eV_per_atom_of_its_element": {"Ag 4d": 0.35, "Ga 4s": 0.005, "Ga 4p": 0.032, "Se 4p": 0.71}}, "structure": {"cell": {"a": 5.284, "c": 6.237}, "sites": [["Ag", "1a", 0, 0, 0], ["Ga", "2f", 0.5, 0, 0.5], ["Se", "4n", 0.2726, 0.2726, 0.2574]], "relaxed_in": "r²SCAN+rVV10", "starting_structure": "a calculated one from the Alexandria database"}, "ground_state": {"method": "r²SCAN+rVV10", "program": "our DFT code", "energy_above_hull_meV_per_atom": 61, "magnetic_order": "none"}, "notes_on_the_results": {"notes": ["Part of Ga 4p lies far down, among the s bands, which pull its lower mark down to −13.1 eV, and can pull its centre too, which comes out at −5.77 eV, so neither is given as a value.", "Within 1.5 eV of the Fermi level the density of states, per eV and atom and averaged over about 0.1 eV, is highest (0.77) at the lower end of that range. Within 1.5 eV of the Fermi level it is lowest (0.000) at +1.05 eV."]}, "run_times": {"this_property": ["Our DFT code, r²SCAN+rVV10 single point with density of states (7 atoms, 294 k-points, 1,859-point k-mesh for the density of states): 20 s on 16 vCPUs (AMD EPYC)."]}}